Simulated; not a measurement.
{"guest": "Ir", "face": "NiSi(010)", "about": "Ir in place of Ni, from the face inwards. That bears on whether it gathers at the face of a growing film of NiSi, or is buried in it. The face was cut from the crystal with a = 5.16, b = 3.36, c = 5.60 Å, with Ni and Si outermost.", "method": "Plane-wave PAW DFT in VASP 6.6.1, with its usual datasets at 450 eV. rev-vdW-DF2 made the structures, from the proposals of the learned potential PET-MAD. RPBE, BEEF-vdW and r²SCAN+rVV10 are single points on those, with all lengths scaled to each one's own lattice. The face is an ideal one, in a small cell with no other defect, and energies are electronic unless they say otherwise. The slab is Ni28Si28, 10.0 Å thick with its lowest 16 atoms held, in a cell of 0.58 nm² by 23.6 Å. Its k-mesh is 3×3 for structures and 5×5 for energies, which are extrapolated from a Gaussian smearing of 0.2 eV, and have a dipole correction. The slab's runs have no spin, and each state was tested for a magnet from one start in rev-vdW-DF2. Against rev-vdW-DF2's, lengths are +1.0% in RPBE, +0.5% in BEEF-vdW, -0.8% in r²SCAN+rVV10. The guest is counted from solid Ir, and the atom that it replaces from ferromagnetic solid Ni, which needn't be in equilibrium with this compound.", "search": "One Ni atom was replaced in each of 4 of its planes. At each site, PET-MAD relaxed 32 starts up to 1.5 Å off the site, and DFT the lowest one or two that stayed within 2.4 Å of it and left the other atoms on theirs. Any structure in which whole planes of the film had slid was set aside, even if lower, since these values are for the unfaulted film. The guest may be lower between the atoms, on top of the face, or where a neighbour has filled the site, none of which is sought here, and nor is any barrier.", "known_errors": ["Our check against measurements, mostly quoted ones, had only lone atoms in pure metals, with no halogen and only two on a lattice site. It added the interstitials' zero-point energies. For the deepest H's energy against the enthalpy of solution in the bulk, in 14 cases (H), rev-vdW-DF2 was off by a mean 0.11 eV (24% of their mean size), and by 21% in the changes between them, which met our mark. The first figure is 42% in RPBE, 52% in BEEF-vdW and 23% in r²SCAN+rVV10. For the face's state against the deepest, beside the enthalpy of segregation, in 15 cases (C, S, Si and H), rev-vdW-DF2 was off by a mean 0.29 eV (23% of their mean size), and by 56% in the changes between them, which missed our mark. The first figure is 25% in RPBE, 25% in BEEF-vdW and 30% in r²SCAN+rVV10. Those on a lattice site were off by 0.70 eV (50%) and 0.75 eV (79%), against measurements that we had marked beforehand as weak.", "In random samples, the differences between a case's states and tops moved by a mean 0.01 eV (1% of their mean size) and at most 0.10 eV, in 174 cases, with two more k-points each way in rev-vdW-DF2. Lone atoms' formation energies then moved by a mean 0.01 eV (1% of their mean size) and at most 0.14 eV, in 171 cases. The Bader charges' grid wasn't tested.", "Our DFT code, a second code with its own datasets, differed on the energies between states and tops by a mean 0.02 eV (1% of their mean size) and at most 0.14 eV, in 122 cases, and in r²SCAN+rVV10 by a mean 0.02 eV (1% of their mean size) and at most 0.15 eV, in 122 cases. It didn't repeat the formation energies.", "On lattice sites, a larger slab moved those differences in rev-vdW-DF2 by a mean 0.11 eV (13% of their mean size) and at most 0.53 eV, in 18 cases, and the formation energies by a mean 0.09 eV (5% of their mean size) and at most 0.59 eV, in 20 cases.", "Between the atoms, a larger slab moved those differences in rev-vdW-DF2 by a mean 0.08 eV (4% of their mean size) and at most 0.37 eV, in 9 cases, and the formation energies by a mean 0.05 eV (4% of their mean size) and at most 0.20 eV, in 9 cases.", "With three times the starts, on the same potential, 1 of 119 states and 1 of 15 tops were new or over 0.05 eV lower."], "sites": [{"site_under_the_outermost_atoms_Å": 0.1, "the_guest_lies": "in the site", "formation_energy_eV": {"rev-vdW-DF2": 0.0, "RPBE": -0.14, "BEEF-vdW": -0.11, "r²SCAN+rVV10": -0.19, "range": "0.19 eV, 173% of their mean size", "signs": "too near zero to tell"}, "energy_over_that_at_5.0_Å_eV": {"rev-vdW-DF2": 0.28, "RPBE": 0.27, "BEEF-vdW": 0.24, "r²SCAN+rVV10": 0.24, "range": "0.04 eV, 16% of their mean size", "signs": "agree"}, "in_rev-vdW-DF2": {"move_off_the_site_Å": 0.15, "height_over_the_clean_face's_outermost_atoms_Å": 0.06, "nearest_neighbours_Å": {"Si": [2.34, 2.36, 2.37, 2.37], "Ni": [2.69, 2.73, 2.76]}, "bader_charge_e": -1.34, "largest_move_of_a_film_atom_Å": 0.11, "it_and_its_neighbours_Å": "Ir 0.00 0.00 0.06; Si 1.62 -0.10 -1.62; Si 0.18 2.36 0.07; Si -1.46 -0.75 -1.64; Si 1.08 -2.11 0.08; Ni -1.24 -2.38 -0.08; Ni -1.44 1.53 -1.69; Ni 2.33 1.46 -0.07"}}, {"site_under_the_outermost_atoms_Å": 1.6, "the_guest_lies": "in the site", "formation_energy_eV": {"rev-vdW-DF2": -0.29, "RPBE": -0.43, "BEEF-vdW": -0.37, "r²SCAN+rVV10": -0.45, "range": "0.16 eV, 42% of their mean size", "signs": "agree"}, "energy_over_that_at_5.0_Å_eV": {"rev-vdW-DF2": -0.01, "RPBE": -0.02, "BEEF-vdW": -0.02, "r²SCAN+rVV10": -0.02, "range": "0.01 eV, of values near zero", "signs": "too near zero to tell"}, "in_rev-vdW-DF2": {"move_off_the_site_Å": 0.14, "height_over_the_clean_face's_outermost_atoms_Å": -1.51, "nearest_neighbours_Å": {"Si": [2.35, 2.36, 2.4, 2.45, 2.45, 2.49], "Ni": [2.67, 2.68, 2.7, 2.83]}, "bader_charge_e": -1.61, "largest_move_of_a_film_atom_Å": 0.17, "it_and_its_neighbours_Å": "Ir 0.00 0.00 -1.51; Si -2.35 -0.15 -1.58; Si 0.40 -1.64 0.13; Si 0.27 -1.55 -3.33; Si 2.29 -0.87 -1.59; Si 0.63 1.77 0.08; Si 0.63 1.62 -3.29; Ni -1.30 -2.33 -1.61; Ni 2.24 1.48 -1.62; Ni -1.71 1.47 -0.02; Ni -1.65 1.41 -3.33"}}, {"site_under_the_outermost_atoms_Å": 3.3, "the_guest_lies": "in the site", "formation_energy_eV": {"rev-vdW-DF2": -0.28, "RPBE": -0.42, "BEEF-vdW": -0.36, "r²SCAN+rVV10": -0.43, "range": "0.15 eV, 40% of their mean size", "signs": "agree"}, "energy_over_that_at_5.0_Å_eV": {"rev-vdW-DF2": -0.01, "RPBE": -0.01, "BEEF-vdW": -0.01, "r²SCAN+rVV10": -0.01, "range": "0.00 eV, of values near zero", "signs": "too near zero to tell"}, "in_rev-vdW-DF2": {"move_off_the_site_Å": 0.04, "height_over_the_clean_face's_outermost_atoms_Å": -3.3, "nearest_neighbours_Å": {"Si": [2.35, 2.37, 2.4, 2.44, 2.44, 2.46], "Ni": [2.69, 2.71, 2.74, 2.78]}, "bader_charge_e": -1.59, "largest_move_of_a_film_atom_Å": 0.12, "it_and_its_neighbours_Å": "Ir 0.00 0.00 -3.30; Si 2.34 0.19 -3.27; Si -0.31 1.60 -5.02; Si -0.30 1.58 -1.52; Si -0.66 -1.64 -4.98; Si -2.29 0.86 -3.26; Si -0.65 -1.61 -1.56; Ni 1.27 2.37 -3.30; Ni -2.28 -1.47 -3.30; Ni 1.64 -1.41 -5.00; Ni 1.63 -1.42 -1.55"}}, {"site_under_the_outermost_atoms_Å": 5.0, "the_guest_lies": "in the site", "formation_energy_eV": {"rev-vdW-DF2": -0.27, "RPBE": -0.41, "BEEF-vdW": -0.35, "r²SCAN+rVV10": -0.43, "range": "0.16 eV, 44% of their mean size", "signs": "agree"}, "in_rev-vdW-DF2": {"move_off_the_site_Å": 0.04, "height_over_the_clean_face's_outermost_atoms_Å": -4.95, "nearest_neighbours_Å": {"Si": [2.35, 2.38, 2.39, 2.42, 2.46, 2.46], "Ni": [2.69, 2.71, 2.75, 2.75]}, "bader_charge_e": -1.59, "largest_move_of_a_film_atom_Å": 0.12, "it_and_its_neighbours_Å": "Ir 0.00 0.00 -4.95; Si -2.34 -0.21 -4.94; Si 0.29 -1.59 -6.70; Si 0.29 -1.58 -3.19; Si 2.27 -0.86 -4.94; Si 0.64 1.64 -6.67; Si 0.64 1.63 -3.23; Ni -1.28 -2.36 -4.95; Ni 2.26 1.48 -4.95; Ni -1.65 1.40 -6.64; Ni -1.65 1.40 -3.25"}}], "run_times": ["rev-vdW-DF2 single points on a crystal at several volumes in VASP, 3 runs (1 to 8 atoms): 356 to 1,259 s each on 16 vCPUs (AMD EPYC).", "RPBE single points on a crystal at several volumes in VASP, 3 runs (1 to 8 atoms): 35 to 200 s each on 16 vCPUs (AMD EPYC).", "BEEF-vdW single points on a crystal at several volumes in VASP, 3 runs (1 to 8 atoms): 226 to 592 s each on 16 vCPUs (AMD EPYC, Intel Xeon).", "r²SCAN+rVV10 single points on a crystal at several volumes in VASP, 3 runs (1 to 8 atoms): 80 to 719 s each on 16 vCPUs (AMD EPYC).", "a search with the learned potential PET-MAD, 5 runs (56 atoms): 40 to 55 s each on 16 vCPUs (AMD EPYC, Intel Xeon).", "rev-vdW-DF2 relaxation of a slab in VASP, with the learned potential PET-MAD choosing the steps, 6 runs (56 atoms): 355 to 594 s each on 16 vCPUs (AMD EPYC, Intel Xeon).", "rev-vdW-DF2 single point on a slab in VASP, with Bader's charges by critic2, 5 runs (56 atoms): 378 to 489 s each on 16 vCPUs (AMD EPYC, Intel Xeon).", "RPBE, BEEF-vdW and r²SCAN+rVV10 single points on a slab in VASP, 5 runs (56 atoms): 1,999 to 2,691 s each on 16 vCPUs (AMD EPYC).", "rev-vdW-DF2 test for spin in VASP, 5 runs (56 atoms): 1,275 to 3,207 s each on 16 vCPUs (AMD EPYC)."]}